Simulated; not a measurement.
{"formula": "NbNiSi2", "space_group": "P4/nmm", "property": "relaxed structure and formation energy", "method": {"name": "r²SCAN", "program": "dft", "known_error": "On magnetic metals in our tests, it missed measured formation enthalpies by 0.08 eV per atom and volumes by 2% on average. Its competing phases and elements may have used one too. Put on one zero, their energies agreed within 0.13 meV per atom in nine of ten, but about one magnetic run in fifty ended in another state."}, "notes": ["A learned potential took the relaxation's first steps, and DFT finished it. No distortion of lower symmetry was looked for, except any that an order of spins or orbitals brings, so the crystal may be unstable against one.", "The hull is built from a list of measured and predicted phases of these elements, in the same method. Most of those were relaxed by a learned potential and then loosely by DFT, which in a few left the potential's cell as it was.", "In our tests the cohesive energies of 22 transition metals missed by 0.4 eV per atom on average, and a compound carries its elements' errors in proportion.", "The states at the Fermi level are averaged over about 0.1 eV.", "A label such as Si1 counts that element's sites, in the structure's order.", "The formation energy is relative to bcc Nb, ferromagnetic fcc Ni and diamond Si.", "Our list of phases has no other structure of this formula, so none was compared.", "r²SCAN can give a metal moments that are too large, or that the real one lacks, and can choose the wrong order."], "caution": "Some of these results are doubtful; see the notes after them.", "structure": {"origin_choice": 2, "cell": {"a": 3.559, "c": 8.672}, "sites": [["Nb", "2c", 0.25, 0.25, 0.2706], ["Ni", "2a", 0.75, 0.25, 0], ["Si", "2b", 0.75, 0.25, 0.5], ["Si", "2c", 0.25, 0.25, 0.8326]], "relaxed_in": "r²SCAN", "before_relaxation": {"source": "a calculated one from the Alexandria database", "space_group": "P4/nmm", "origin_choice": 2, "cell": {"a": 3.577, "c": 8.739}, "sites": [["Nb", "2c", 0.25, 0.25, 0.2716], ["Ni", "2a", 0.75, 0.25, 0], ["Si", "2b", 0.75, 0.25, 0.5], ["Si", "2c", 0.25, 0.25, 0.8313]]}}, "values": {"formation_energy_eV_per_atom": -0.589, "energy_above_hull_meV_per_atom": 29, "cohesive_energy_eV_per_atom": 5.69, "band_gap_eV": 0.0, "states_at_fermi_level_per_eV_per_atom": 0.34, "unenhanced_sommerfeld_coefficient_mJ_per_K2_per_mol_of_atoms": 0.8, "density_g_per_cm3": 6.28, "volume_Å3_per_atom": 13.73, "magnetic_order": "antiferromagnetic", "kind_of_order_is_decided_in_this_method": false, "net_moment_μB_per_formula_unit": 0.0, "dimensions_of_bonding": 3, "is_polar": false, "nearest_neighbours_Å": {"Ni–Si": 2.3, "Si–Si": 2.52, "Nb–Si": 2.67}, "neighbours": {"Nb": "8 Si at 2.67 Å and 4 Ni at 2.94 Å [distorted cuboctahedron]", "Ni": "4 Si at 2.30 Å, 4 Ni at 2.52 Å and 4 Nb at 2.94 Å [cuboctahedron]", "Si1": "4 Si at 2.52 Å and 4 Nb at 2.67 Å", "Si2": "4 Ni at 2.30 Å and 4 Nb at 2.67 Å"}, "shortest_distances_of_other_pairs_Å": {"Nb–Nb": 3.56}, "lowest_mixture_of_other_formulas": [{"formula": "Nb4Ni4Si7", "space_group": "I4/mmm", "share_of_atoms": 0.833, "formation_energy_eV_per_atom": -0.653, "structure_is_from": "the Materials Project"}, {"formula": "NbSi2", "space_group": "P6_422", "share_of_atoms": 0.083, "formation_energy_eV_per_atom": -0.535, "structure_is_from": "the Materials Project"}, {"formula": "NiSi2", "space_group": "Fm-3m", "share_of_atoms": 0.083, "formation_energy_eV_per_atom": -0.351, "structure_is_from": "the Materials Project"}], "energy_above_that_mixture_meV_per_atom": 29}, "notes_on_the_results": {"notes": ["The relaxed crystal is itself among the listed phases, one from Alexandria.", "The magnetic order is undecided, since the lowest states are too close to rank with confidence."]}, "run_times": {"relaxation_and_ground_state": ["The learned potential PET-OMat, first guess at the structure, which DFT may not use (8 atoms): 9 s on 4 vCPUs (AMD EPYC).", "r²SCAN single point, 6 runs (8 atoms): from 4 s (100 k-points, spin-polarised) to 14 s (512 k-points, spin-polarised, light settings) on 4 vCPUs (AMD EPYC), summing to 62 s.", "r²SCAN single point, 5 runs (spin-polarised): from 9 s (16 atoms, 256 k-points, light settings) to 34 s (32 atoms, 128 k-points, light settings) on 16 vCPUs (AMD EPYC), summing to 81 s.", "r²SCAN relaxation (8 atoms, 384 k-points, spin-polarised, 5 steps): 26 s on 4 vCPUs (Intel Xeon Platinum 8259CL).", "r²SCAN single point (8 atoms, 384 k-points, spin-polarised, light settings): 63 s on 4 vCPUs (AMD EPYC).", "r²SCAN single point, 4 runs (spin-polarised, light settings): from 13 s (16 atoms, 192 k-points) to 43 s (32 atoms, 128 k-points) on 16 vCPUs (AMD EPYC), summing to 91 s.", "r²SCAN single point with band energies (16 atoms, 392 k-points, bands at 123 k-points, spin-polarised): 69 s on 4 vCPUs (Intel Xeon 6975P-C).", "Together these used 61 vCPU-minutes."]}}